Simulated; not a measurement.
{"formula": "MgMnSi2O6", "space_group": "C2/c", "property": "surface energy and band edges", "of": {"face": "(1 1 0)", "termination": "O, with Mn at 0.51 Å beneath it as cut"}, "method": {"name": "r²SCAN+U (U = 1.7 eV on Mn) on a slab, with HSE06 for the band edges that are marked so", "program": "dft", "known_error": "Magnets with a gap are untested, and on ten faces of other crystals ionisation energies were on average 0.8 eV too low in r²SCAN and 0.4 eV off in HSE06, and up to 1.7 and 1.1 too low. No slab in those tests had a U."}, "notes": ["The slab was started in the crystal's magnetic order, and no other was tried at the face.", "The band edges are the crystal's own, and leave out the face's states in the gap.", "The moments are sizes, for each element's outermost atoms, however deep those lie. Each is within a sphere whose radius is about 0.4 of its atom's shortest bond, so a change in that bond at the face changes the value by that alone.", "The cut breaks 11.4 Mn–O (2.16 to 2.31 Å) and 5.7 Mg–O (2.05 Å) bonds per nm², for the two new faces together.", "With a U, the d or f electrons at a face may have several states, and no other was sought.", "The slab is bare and stoichiometric. A learned potential (PET-OMat) chose its cut and starting positions, from which r²SCAN+U relaxed it, with its middle held. A reconstruction may have been missed.", "The remaining notes are on the crystal's structure and ground state.", "In our tests on oxides of divalent Mn or Ni, the gap in r²SCAN with a U was mostly too narrow, by up to 1.8 eV.", "r²SCAN+U can choose the wrong magnetic order, or give one to a crystal that really has none."], "values": {"surface_energy_J_per_m2": 0.88, "ionisation_energy_eV": 6.41, "electron_affinity_eV": 2.88, "ionisation_energy_hse06_eV": 7.09, "electron_affinity_hse06_eV": 2.56, "gap_at_face_eV": 3.16, "filled_surface_states_above_valence_top_eV": 0.37, "tensile_surface_stress_averaged_over_directions_N_per_m": 2.1, "outer_atoms_move_out_from_slab_middle_A": {"O": -0.01}, "moment_within_spheres_of_topmost_atoms_μB": {"Mn": 4.03}, "their_moment_within_spheres_in_the_crystal_μB": {"Mn": 4.2}}, "structure": {"cell": {"a": 10.208, "b": 8.99, "c": 5.394, "beta": 112.45}, "sites": [["Mg", "4e", 0, 0.2588, 0.25], ["Mn", "4e", 0, 0.8977, 0.25], ["Si", "8f", 0.2065, 0.4125, 0.6916], ["O", "8f", 0.1193, 0.2608, 0.6426], ["O", "8f", 0.1225, 0.0979, 0.1764], ["O", "8f", 0.1542, 0.5261, 0.8768]], "relaxed_in": "r²SCAN+U (U = 1.7 eV on Mn)", "starting_structure": "a calculated one from the Materials Project", "slab": {"atoms": 60, "thickness_A": 19.5, "surface_cell": {"a": 5.39, "b": 6.8, "gamma": 73.3}}}, "ground_state": {"method": "r²SCAN+U", "program": "dft", "energy_above_hull_meV_per_atom": 33, "magnetic_order": "antiferromagnetic"}, "notes_on_the_results": {"notes": ["The remaining notes are on the crystal's structure and ground state.", "The crystal lies 33 meV per atom above another structure of this formula, one from the Materials Project in space group Pbca."]}, "run_times": {"this_property": ["The learned potential PET-OMat, first guess at the structure, which DFT may not use (20 atoms): 13 s on 4 vCPUs (AMD EPYC).", "The learned potential PET-OMat, screening and relaxations of candidate slabs, 3 runs (at most 96 atoms): from 1.9 min (1 face) to 13 min (13 faces) on 16 vCPUs (AMD EPYC), summing to 17 min.", "r²SCAN+U relaxation in a fixed cell, 2 runs (spin-polarised, cell with vacuum, 6 steps): 82 s (60 atoms, 6 k-points) and 2.4 min (40 atoms, 9 k-points) on 4 vCPUs.", "r²SCAN+U single point, 3 runs (spin-polarised): from 24 s (20 atoms, 48 k-points) to 2.5 min (40 atoms, 12 k-points, cell with vacuum) on 4 vCPUs, summing to 3.3 min.", "r²SCAN+U single point (60 atoms, 12 k-points, spin-polarised, cell with vacuum): 4 s on one H100 GPU.", "r²SCAN+U relaxation in a fixed cell, 4 runs (spin-polarised, cell with vacuum): from 59 s (60 atoms, 9 k-points, 5 steps) to 2.3 min (100 atoms, 9 k-points, 5 steps) on 16 vCPUs, summing to 5.4 min.", "r²SCAN+U single point, 7 runs (spin-polarised, cell with vacuum): from 15 s (40 atoms, 6 k-points) to 71 s (100 atoms, 12 k-points) on 16 vCPUs (AMD EPYC), summing to 4.3 min.", "r²SCAN+U single point (20 atoms, 45 k-points, spin-polarised): 18 s on 4 vCPUs (AMD EPYC).", "r²SCAN+U single point with band energies, 3 runs (spin-polarised, cell with vacuum): from 93 s (60 atoms, 12 k-points, bands at 29 k-points) to 3.2 min (100 atoms, 9 k-points, bands at 20 k-points) on 16 vCPUs (AMD EPYC), summing to 7.4 min.", "r²SCAN+U single point with band energies, 2 runs (20 atoms, bands at 1 k-point, spin-polarised): 12 s (30 k-points) and 17 s (36 k-points) on 4 vCPUs (AMD EPYC).", "HSE06 single point with band energies (20 atoms, 30 k-points, bands at 2 k-points, spin-polarised): 49 s on 16 vCPUs (AMD EPYC).", "HSE06 single point, 3 runs (spin-polarised, cell with vacuum): from 58 s (40 atoms, 6 k-points) to 4.1 min (60 atoms, 6 k-points) on 16 vCPUs (AMD EPYC), summing to 6.4 min.", "Together these used 12 vCPU-hours and 4 s of an H100.", "These runs were for 3 cuts of its faces together."]}}